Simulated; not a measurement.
{"formula": "Cd2TeS", "space_group": "P-4m2", "property": "large polarons", "method": {"name": "r²SCAN+rVV10, by Fröhlich's model and Feynman's solution of it, from the band masses, the Born charges and the vibrations at Γ, with the response to a field in r²SCAN", "program": "dft", "known_error": "In our tests on six simple semiconductors and halides, the electrons' coupling lay within 20% of the value that follows from measurements in five (listed by Devreese, arXiv:cond-mat/0004497) and was half of it in CuCl (whose measured phonon we took from memory), and holes, edges of d or f bands and compounds of Pb, Bi or Po weren't tested."}, "notes": ["Spin–orbit coupling is left out. Where an edge is made of the levels of Te, other than s levels, it can change that carrier's mass severalfold, and the other values change with the mass.", "Masses are in electron masses, at the polar phonons' energy from each band edge, and α is the Fröhlich coupling. The model leaves out short-range forces, which can trap a carrier whatever its α.", "The remaining notes are on the crystal's structure and ground state.", "Without spin–orbit coupling, a narrow gap in r²SCAN+rVV10 of a compound of Sb, Te, Hg or Tl can be too wide as well as too narrow.", "With spin–orbit coupling a gap in r²SCAN+rVV10 is usually too narrow, so it needn't be nearer the real one than the gap without."], "caution": "Some of these results are doubtful; see the notes after them.", "values": {"electron_frohlich_coupling": 0.379, "electron_polaron_binding_meV": 11, "electron_polaron_mass_m_e": 0.12, "hole_frohlich_coupling": 0.83, "hole_polaron_binding_meV": 24, "hole_polaron_mass_m_e": 0.59, "mean_longitudinal_polar_phonon_meV": 29}, "structure": {"cell": {"a": 4.388, "c": 6.136}, "sites": [["Cd", "2g", 0, 0.5, 0.2806], ["Te", "1a", 0, 0, 0], ["S", "1c", 0.5, 0.5, 0.5]], "relaxed_in": "r²SCAN+rVV10", "starting_structure": "a calculated one from the Open Quantum Materials Database"}, "ground_state": {"method": "r²SCAN+rVV10", "program": "dft", "energy_above_hull_meV_per_atom": 39, "magnetic_order": "none"}, "notes_on_the_results": {"notes": ["ε∞ is 6.67 and ε₀ is 10.2, and 1/ε∞ − 1/ε₀, as a mean over directions, is 0.0515. The longitudinal polar modes that screen most lie between 20 and 34 meV.", "Electrons, at Γ: the conductivity mass is 0.11, and α uses ⟨√m⟩² = 0.11. Summed over the polar modes, α is 0.38, and with a mean phonon of 29 meV the length √(ħ/2mω) is 34.6 Å. The polaron is bound by 10.8 meV, and its mass is 0.12.", "Holes, at Γ: the conductivity mass is 0.50, and α uses ⟨√m⟩² = 0.54, over 2 bands. Summed over the polar modes, α is 0.83, and with a mean phonon of 28 meV the length √(ħ/2mω) is 15.8 Å. The polaron is bound by 23.9 meV, and its mass is 0.59. With the band's anisotropy, the coupling is taken to add to the polaron's mass as α = 0.93 would in a round band. By direction and band, the masses run from about 0.097 to 3.0 or more, so one mass stands for them only roughly.", "With so narrow a calculated gap, ε∞ and a light band's mass can be far off, and the polarons' values with them.", "The remaining notes are on the crystal's structure and ground state.", "Another structure of this formula, one from Alexandria in space group I-42d, lies 19 meV per atom below the crystal."]}, "run_times": {"this_property": ["r²SCAN+rVV10 finite-difference Γ-point phonons with their ground state (4 atoms, 245 k-points): 22 s on 16 vCPUs (AMD EPYC).", "r²SCAN DFPT permittivity and Born charges with their ground state (4 atoms, 245 k-points, 700-point k-mesh for the density and further k-points of its own for the field's response): 52 s on 4 vCPUs (AMD EPYC).", "r²SCAN+rVV10 single point with band energies (4 atoms, 245 k-points, bands at 49 k-points): 11 s on 4 vCPUs (AMD EPYC).", "Together these used 10 vCPU-minutes."]}}